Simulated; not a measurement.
{"material": "Al₀.₅₆₂₅Ga₀.₄₃₇₅N/GaN on Al₀.₅₆₂₅Ga₀.₄₃₇₅N(0001)", "family": "junctions of wurtzite nitrides and oxides", "design": {"substrate": "Al0.5625Ga0.4375N", "face": "0001", "first": "Al0.5625Ga0.4375N", "second": "GaN"}, "junction": "Al₀.₅₆₂₅Ga₀.₄₃₇₅N/GaN on Al₀.₅₆₂₅Ga₀.₄₃₇₅N(0001)", "substrate": "Al0.5625Ga0.4375N", "face": "0001", "method": "VASP. Each layer is strained to the substrate's lattice and relaxed in r²SCAN+rVV10. Its band edges are HSE06's, plus the shift that spin–orbit coupling gives the valence edge in r²SCAN. A superlattice of the two, relaxed in r²SCAN, lines them up. An alloy's conduction edge is the centre of its lowest unfolded valley.", "check_against_measurements": {"summary": "Against ten measured wurtzite junctions, all with GaN or ZnO as one side, changes in the barrier for holes were worse than predicting none. That comes from ScAlN on GaN, which missed a second-hand value (Jin et al., 2020, as quoted by Lonergan et al., 2026) by 0.79 eV. Our DFT code gives the same barrier within 0.01, and the cause is unchecked. Scandium was left out of these rules after that was seen. The other nine missed by 0.07 on average, where their measured barriers average only 0.11 and none is over 0.25, so they miss the bar too. Of four barriers for electrons, two came out at about half the measured value, and one at over twice it. Larger barriers are unchecked, and the gaps weren't scored.", "properties": {"barrier for electrons": {"bar": "missed, with only four measured junctions against the six needed, which were 0.18 eV off on barriers that average 0.33", "least_change_taken_as_resolved": "0.35 eV"}, "barrier for holes": {"bar": "missed, with an error in a change of 0.25 eV, or 0.09 without one junction with scandium, where predicting no change has 0.17 and the bar is half of that", "least_change_taken_as_resolved": "0.35 eV"}}, "failed": {"barrier for holes, counting one junction with scandium, which was then left out of the family": "an error in a change of 0.25 eV, against a bar of 0.09 and 0.17 for predicting no change"}}, "limits": "The atoms are at rest and the interfaces abrupt. Each layer is taken as coherent and uniform, whether or not it could be grown so. This method's gaps are mostly too small, by up to about 0.3 eV in cubic III–V compounds, 0.5 in cubic II–VI ones and 0.9 in ZnO, so it can close a narrow gap that is really open. On this polar face the layers' polarisation gives them fields. The barriers are the steps at the interfaces, without those. An alloy's small cell can split its top valence bands without any strain, which lifts its valence edge. The small cell also mixes the valleys, so the conduction edge can lie 0.3 eV above the cell's lowest level, and is then uncertain by about 0.1. The line-up is the mean over two cuts of the alloy's cell, of which the first is shown.", "definition": "A barrier is the step in energy that a carrier meets in passing from the first layer into the second, as the mean of the superlattice's two interfaces. For electrons it is the second layer's conduction edge less the first's, and for holes the first layer's valence edge less the second's.", "barriers_eV": {"HSE06": {"electrons": -0.667, "holes": -0.51}, "HSE06 with spin–orbit coupling": {"electrons": -0.667, "holes": -0.509}}, "alignment_as_calculated": "of type I, with both carriers in the second layer", "fields_along_0001_in_the_superlattices_layers_MV_per_cm": [2.5, -2.7], "first_layer": {"material": "Al0.5625Ga0.4375N", "cell": "one special quasirandom structure of 32 atoms", "unstrained_a_by_Vegards_law_A": 3.137, "mean_strain_in_plane_percent": 0.0, "strain_along_growth_axis_percent": 0.18, "mean_tensile_stress_in_plane_GPa": 0.3, "mean_bond_lengths_A": {"Al–N": 1.893, "Ga–N": 1.944}, "band_gap_eV": {"HSE06": 4.472, "HSE06 with spin–orbit coupling": 4.469}, "HSE06_valleys_above_conduction_edge_eV": {"Γ": [0.0], "U": [1.4, 1.4, 1.4], "K": [1.83], "M": [2.21, 2.22, 2.21]}, "r2SCAN_splitting_of_top_two_valence_bands_by_strain_and_the_cells_low_symmetry_eV": 0.009, "structure_before_relaxing": {"cell_A": [[6.274, 0.0, 0.0], [-3.137, 5.433, 0.0], [0.0, 0.0, 10.124]], "symbols": ["Al", "N", "Al", "N", "Ga", "N", "Al", "N", "Ga", "N", "Al", "N", "Al", "N", "Ga", "N", "Al", "N", "Ga", "N", "Al", "N", "Ga", "N", "Ga", "N", "Al", "N", "Al", "N", "Ga", "N"], "positions_A": [[-0.0, 1.811, 1.266], [-0.0, 1.811, 3.164], [1.568, 0.906, 3.796], [1.568, 0.906, 0.633], [-0.0, 1.811, 6.328], [-0.0, 1.811, 8.226], [1.568, 0.906, 8.858], [1.568, 0.906, 5.695], [-1.568, 4.528, 1.266], [-1.568, 4.528, 3.164], [-0.0, 3.622, 3.796], [-0.0, 3.622, 0.633], [-1.568, 4.528, 6.328], [-1.568, 4.528, 8.226], [-0.0, 3.622, 8.858], [-0.0, 3.622, 5.695], [3.137, 1.811, 1.266], [3.137, 1.811, 3.164], [4.706, 0.906, 3.796], [4.706, 0.906, 0.633], [3.137, 1.811, 6.328], [3.137, 1.811, 8.226], [4.706, 0.906, 8.858], [4.706, 0.906, 5.695], [1.568, 4.528, 1.266], [1.568, 4.528, 3.164], [3.137, 3.622, 3.796], [3.137, 3.622, 0.633], [1.568, 4.528, 6.328], [1.568, 4.528, 8.226], [3.137, 3.622, 8.858], [3.137, 3.622, 5.695]]}, "structure_after_relaxing": {"cell_A": [[6.274, 0.0, 0.0], [-3.137, 5.433, 0.0], [0.0, 0.0, 10.142]], "symbols": ["Al", "N", "Al", "N", "Ga", "N", "Al", "N", "Ga", "N", "Al", "N", "Al", "N", "Ga", "N", "Al", "N", "Ga", "N", "Al", "N", "Ga", "N", "Ga", "N", "Al", "N", "Al", "N", "Ga", "N"], "positions_A": [[0.009, 1.807, 1.265], [0.038, 1.83, 3.168], [1.571, 0.91, 3.793], [1.571, 0.941, 0.628], [0.009, 1.81, 6.323], [0.035, 1.79, 8.267], [1.575, 0.903, 8.864], [1.605, 0.889, 5.682], [-1.57, 4.533, 1.284], [-1.571, 4.528, 3.244], [-0.002, 3.617, 3.803], [-0.003, 3.587, 0.663], [-1.568, 4.532, 6.3], [-1.569, 4.573, 8.203], [-0.004, 3.629, 8.857], [-0.002, 3.657, 5.696], [3.129, 1.809, 1.267], [3.099, 1.834, 3.163], [4.703, 0.914, 3.795], [4.704, 0.943, 0.691], [3.129, 1.812, 6.316], [3.099, 1.79, 8.209], [4.698, 0.906, 8.867], [4.672, 0.892, 5.744], [1.571, 4.524, 1.284], [1.571, 4.486, 3.233], [3.139, 3.614, 3.812], [3.14, 3.584, 0.653], [1.569, 4.522, 6.3], [1.568, 4.53, 8.191], [3.139, 3.622, 8.845], [3.14, 3.617, 5.716]]}}, "second_layer": {"material": "GaN", "cell": "four atoms", "unstrained_a_by_Vegards_law_A": 3.182, "mean_strain_in_plane_percent": -1.41, "strain_along_growth_axis_percent": 0.7, "mean_tensile_stress_in_plane_GPa": -6.7, "mean_bond_lengths_A": {"Ga–N": 1.933}, "band_gap_eV": {"HSE06": 3.294, "HSE06 with spin–orbit coupling": 3.293}, "HSE06_valleys_above_conduction_edge_eV": {"Γ": [-0.0], "U": [2.06, 2.06, 2.06], "K": [2.82], "M": [3.26, 3.26, 3.26]}, "r2SCAN_splitting_of_top_two_valence_bands_eV": 0.005, "structure_before_relaxing": {"cell_A": [[3.137, 0.0, 0.0], [-1.568, 2.717, 0.0], [0.0, 0.0, 5.225]], "symbols": ["Ga", "N", "Ga", "N"], "positions_A": [[-0.0, 1.811, 1.306], [-0.0, 1.811, 3.266], [1.568, 0.906, 3.919], [1.568, 0.906, 0.653]]}, "structure_after_relaxing": {"cell_A": [[3.137, 0.0, 0.0], [-1.568, 2.717, 0.0], [0.0, 0.0, 5.217]], "symbols": ["Ga", "N", "Ga", "N"], "positions_A": [[0.0, 1.811, 1.31], [-0.0, 1.811, 3.255], [1.568, 0.906, 3.918], [1.568, 0.906, 0.647]]}}, "superlattice_before_relaxing": {"cell_A": [[6.274, 0.0, 0.0], [-3.137, 5.433, 0.0], [0.0, 0.0, 30.864]], "symbols": ["Al", "N", "Al", "N", "Ga", "N", "Al", "N", "Ga", "N", "Al", "N", "Al", "N", "Ga", "N", "Al", "N", "Ga", "N", "Al", "N", "Ga", "N", "Ga", "N", "Al", "N", "Al", "N", "Ga", "N", "Al", "N", "Al", "N", "Ga", "N", "Al", "N", "Al", "N", "Ga", "N", "Ga", "N", "Al", "N", "Ga", "N", "Ga", "N", "Ga", "N", "Ga", "N", "Ga", "N", "Ga", "N", "Ga", "N", "Ga", "N", "Ga", "N", "Ga", "N", "Ga", "N", "Ga", "N", "Ga", "N", "Ga", "N", "Ga", "N", "Ga", "N", "Ga", "N", "Ga", "N", "Ga", "N", "Ga", "N", "Ga", "N", "Ga", "N", "Ga", "N", "Ga", "N"], "positions_A": [[0.009, 1.807, 1.265], [0.038, 1.83, 3.168], [1.571, 0.91, 3.793], [1.571, 0.941, 0.628], [0.009, 1.81, 6.323], [0.035, 1.79, 8.267], [1.575, 0.903, 8.864], [1.605, 0.889, 5.682], [-1.57, 4.533, 1.284], [-1.571, 4.528, 3.244], [-0.002, 3.617, 3.803], [-0.003, 3.587, 0.663], [-1.568, 4.532, 6.3], [-1.569, 4.573, 8.203], [-0.004, 3.629, 8.857], [-0.002, 3.657, 5.696], [3.129, 1.809, 1.267], [3.099, 1.834, 3.163], [4.703, 0.914, 3.795], [4.704, 0.943, 0.691], [3.129, 1.812, 6.316], [3.099, 1.79, 8.209], [4.698, 0.906, 8.867], [4.672, 0.892, 5.744], [1.571, 4.524, 1.284], [1.571, 4.486, 3.233], [3.139, 3.614, 3.812], [3.14, 3.584, 0.653], [1.569, 4.522, 6.3], [1.568, 4.53, 8.191], [3.139, 3.622, 8.845], [3.14, 3.617, 5.716], [0.009, 1.807, 11.407], [0.038, 1.83, 13.31], [1.571, 0.91, 13.935], [1.571, 0.941, 10.77], [-1.57, 4.533, 11.425], [-1.571, 4.528, 13.386], [-0.002, 3.617, 13.944], [-0.003, 3.587, 10.805], [3.129, 1.809, 11.409], [3.099, 1.834, 13.305], [4.703, 0.914, 13.937], [4.704, 0.943, 10.833], [1.571, 4.524, 11.426], [1.571, 4.486, 13.374], [3.139, 3.614, 13.954], [3.14, 3.584, 10.795], [0.0, 1.811, 16.522], [0.0, 1.811, 18.468], [1.568, 0.906, 19.131], [1.568, 0.906, 15.86], [0.0, 1.811, 21.74], [0.0, 1.811, 23.685], [1.568, 0.906, 24.348], [1.568, 0.906, 21.077], [0.0, 1.811, 26.957], [0.0, 1.811, 28.902], [1.568, 0.906, 29.565], [1.568, 0.906, 26.294], [-1.568, 4.528, 16.522], [-1.568, 4.528, 18.468], [-0.0, 3.622, 19.131], [0.0, 3.622, 15.86], [-1.568, 4.528, 21.74], [-1.568, 4.528, 23.685], [-0.0, 3.622, 24.348], [0.0, 3.622, 21.077], [-1.568, 4.528, 26.957], [-1.568, 4.528, 28.902], [-0.0, 3.622, 29.565], [0.0, 3.622, 26.294], [3.137, 1.811, 16.522], [3.137, 1.811, 18.468], [4.705, 0.906, 19.131], [4.706, 0.906, 15.86], [3.137, 1.811, 21.74], [3.137, 1.811, 23.685], [4.705, 0.906, 24.348], [4.706, 0.906, 21.077], [3.137, 1.811, 26.957], [3.137, 1.811, 28.902], [4.705, 0.906, 29.565], [4.706, 0.906, 26.294], [1.569, 4.528, 16.522], [1.568, 4.528, 18.468], [3.137, 3.622, 19.131], [3.137, 3.622, 15.86], [1.569, 4.528, 21.74], [1.568, 4.528, 23.685], [3.137, 3.622, 24.348], [3.137, 3.622, 21.077], [1.569, 4.528, 26.957], [1.568, 4.528, 28.902], [3.137, 3.622, 29.565], [3.137, 3.622, 26.294]]}, "superlattice_after_relaxing": {"cell_A": [[6.274, 0.0, 0.0], [-3.137, 5.433, 0.0], [0.0, 0.0, 30.864]], "symbols": ["Al", "N", "Al", "N", "Ga", "N", "Al", "N", "Ga", "N", "Al", "N", "Al", "N", "Ga", "N", "Al", "N", "Ga", "N", "Al", "N", "Ga", "N", "Ga", "N", "Al", "N", "Al", "N", "Ga", "N", "Al", "N", "Al", "N", "Ga", "N", "Al", "N", "Al", "N", "Ga", "N", "Ga", "N", "Al", "N", "Ga", "N", "Ga", "N", "Ga", "N", "Ga", "N", "Ga", "N", "Ga", "N", "Ga", "N", "Ga", "N", "Ga", "N", "Ga", "N", "Ga", "N", "Ga", "N", "Ga", "N", "Ga", "N", "Ga", "N", "Ga", "N", "Ga", "N", "Ga", "N", "Ga", "N", "Ga", "N", "Ga", "N", "Ga", "N", "Ga", "N", "Ga", "N"], "positions_A": [[0.003, 1.81, 1.276], [0.035, 1.832, 3.171], [1.572, 0.91, 3.793], [1.568, 0.944, 0.667], [0.009, 1.81, 6.327], [0.036, 1.79, 8.268], [1.575, 0.903, 8.869], [1.605, 0.889, 5.679], [-1.57, 4.527, 1.284], [-1.571, 4.525, 3.241], [-0.002, 3.619, 3.809], [-0.002, 3.581, 0.647], [-1.569, 4.533, 6.306], [-1.569, 4.573, 8.203], [-0.004, 3.629, 8.864], [-0.002, 3.658, 5.697], [3.134, 1.812, 1.272], [3.101, 1.835, 3.163], [4.702, 0.912, 3.802], [4.706, 0.945, 0.677], [3.128, 1.812, 6.32], [3.099, 1.79, 8.209], [4.698, 0.906, 8.874], [4.671, 0.891, 5.745], [1.57, 4.524, 1.277], [1.57, 4.486, 3.225], [3.139, 3.615, 3.816], [3.139, 3.582, 0.642], [1.569, 4.522, 6.309], [1.568, 4.529, 8.193], [3.139, 3.621, 8.853], [3.139, 3.618, 5.715], [0.009, 1.807, 11.411], [0.038, 1.829, 13.307], [1.568, 0.911, 13.943], [1.572, 0.941, 10.77], [-1.569, 4.534, 11.434], [-1.569, 4.529, 13.39], [-0.001, 3.613, 13.949], [-0.003, 3.586, 10.807], [3.128, 1.808, 11.417], [3.099, 1.83, 13.31], [4.706, 0.913, 13.949], [4.703, 0.944, 10.834], [1.57, 4.525, 11.433], [1.569, 4.487, 13.376], [3.138, 3.614, 13.951], [3.14, 3.583, 10.799], [0.007, 1.814, 16.523], [0.003, 1.812, 18.471], [1.569, 0.903, 19.126], [1.569, 0.909, 15.832], [-0.0, 1.811, 21.733], [-0.0, 1.812, 23.686], [1.569, 0.906, 24.343], [1.569, 0.904, 21.078], [-0.0, 1.81, 26.952], [-0.001, 1.809, 28.903], [1.568, 0.909, 29.57], [1.569, 0.906, 26.294], [-1.568, 4.528, 16.502], [-1.568, 4.528, 18.458], [-0.001, 3.624, 19.123], [-0.0, 3.617, 15.836], [-1.568, 4.527, 21.736], [-1.568, 4.528, 23.689], [0.0, 3.623, 24.346], [-0.001, 3.623, 21.076], [-1.568, 4.53, 26.954], [-1.568, 4.532, 28.908], [-0.001, 3.62, 29.561], [0.0, 3.623, 26.299], [3.13, 1.813, 16.523], [3.134, 1.812, 18.471], [4.706, 0.904, 19.12], [4.706, 0.909, 15.89], [3.138, 1.811, 21.733], [3.137, 1.812, 23.687], [4.706, 0.906, 24.343], [4.706, 0.905, 21.074], [3.137, 1.81, 26.952], [3.138, 1.809, 28.903], [4.706, 0.91, 29.574], [4.706, 0.906, 26.294], [1.568, 4.519, 16.513], [1.568, 4.525, 18.465], [3.138, 3.624, 19.123], [3.138, 3.617, 15.838], [1.569, 4.528, 21.734], [1.569, 4.528, 23.687], [3.137, 3.623, 24.346], [3.138, 3.623, 21.076], [1.568, 4.53, 26.956], [1.568, 4.532, 28.912], [3.138, 3.621, 29.559], [3.137, 3.623, 26.299]]}, "run_times": ["r²SCAN+rVV10 relaxation of a strained layer in VASP, 2 runs (4 to 32 atoms): 116 to 970 s each on 16 vCPUs (AMD EPYC, Intel Xeon).", "r²SCAN and HSE06 levels of a strained layer in VASP, 2 runs (4 to 32 atoms): 555 to 1,850 s each on 16 vCPUs (AMD EPYC, Intel Xeon).", "r²SCAN levels of a strained layer, without and with spin–orbit coupling, in VASP, 2 runs (4 to 32 atoms): 78 to 657 s each on 16 vCPUs (AMD EPYC).", "r²SCAN relaxation of the superlattice in VASP, 2 runs (96 atoms): 910 to 1,342 s each on 60 vCPUs (AMD EPYC, Intel Xeon)."]}